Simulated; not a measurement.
{"formula": "La3AsP2", "space_group": "I4/mmm", "property": "relaxed structure and formation energy", "method": {"name": "r²SCAN+rVV10", "program": "dft"}, "notes": ["A learned potential took the relaxation's first steps, and DFT finished it. No distortion of lower symmetry was looked for, except any that an order of spins or orbitals brings, so the crystal may be unstable against one.", "The hull is built from a list of measured and predicted phases of these elements, in the same method. Most of those were relaxed by a learned potential and then loosely by DFT, which in a few left the potential's cell as it was.", "A label such as La1 counts that element's sites, in the structure's order.", "The formation energy is relative to double hcp La, grey As and black P (measured enthalpies usually start from red P or else from white P, which lies higher).", "Our list of phases has no other structure of this formula, so none was compared."], "caution": "Some of these results are doubtful; see the notes after them.", "structure": {"cell": {"a": 4.309, "c": 18.274}, "sites": [["La", "2a", 0, 0, 0], ["La", "4e", 0, 0, 0.3316], ["As", "2b", 0, 0, 0.5], ["P", "4e", 0, 0, 0.1668]], "relaxed_in": "r²SCAN+rVV10", "before_relaxation": {"source": "a calculated one from the Alexandria database", "space_group": "I4/mmm", "cell": {"a": 4.313, "c": 18.284}, "sites": [["La", "2a", 0, 0, 0], ["La", "4e", 0, 0, 0.3312], ["As", "2b", 0, 0, 0.5], ["P", "4e", 0, 0, 0.1668]]}}, "values": {"formation_energy_eV_per_atom": -1.819, "energy_above_hull_meV_per_atom": 5, "cohesive_energy_eV_per_atom": 5.63, "band_gap_eV": 0.0, "states_at_fermi_level_per_eV_per_atom": 0.019, "unenhanced_sommerfeld_coefficient_mJ_per_K2_per_mol_of_atoms": 0.04, "density_g_per_cm3": 5.42, "volume_Å3_per_atom": 28.28, "magnetic_order": "none", "dimensions_of_bonding": 3, "is_polar": false, "nearest_neighbours_Å": {"La–P": 3.01, "La–As": 3.05}, "neighbours": {"La1": "4 As at 3.05 Å and 2 P at 3.05 Å [LaAs₄P₂ octahedron]", "La2": "5 P (1 at 3.01 and 4 at 3.05 Å) and 1 As at 3.08 Å [LaP₅As octahedron]", "As": "6 La (4 at 3.05 and 2 at 3.08 Å)", "P": "6 La (1 at 3.01 and 5 at 3.05 Å)"}, "lowest_mixture_of_other_formulas": [{"formula": "LaP", "space_group": "Fm-3m", "share_of_atoms": 0.667, "formation_energy_eV_per_atom": -1.819, "structure_is_from": "the Materials Project"}, {"formula": "LaAs", "space_group": "Fm-3m", "share_of_atoms": 0.333, "formation_energy_eV_per_atom": -1.834, "structure_is_from": "the Materials Project"}], "energy_above_that_mixture_meV_per_atom": 5}, "notes_on_the_results": {"notes": ["The states at the Fermi level are averaged over about 0.1 eV. The mesh of k-points doesn't resolve so few, so they and the Sommerfeld coefficient are only rough.", "Through its 4 As and 2 P, La1 shares edges with 12 La, and corners with 6 La (La–P/As–La 180°). Through its 1 As and 5 P, La2 shares edges with 12 La, and corners with 6 La (La–P/As–La 179 to 180°).", "The relaxed crystal is itself among the listed phases, one from Alexandria.", "No lower state came from starting with parallel spins.", "Any gap is under 0.05 eV, as the valence and conduction bands touch or nearly do. They are at most 0.02 eV apart.", "Its bands, in r²SCAN+rVV10, touch or overlap only slightly, and that functional can close a real gap."], "on_the_method": {"known_error": "On compounds with a large volume per atom in our tests, it missed measured formation enthalpies by 0.06 eV per atom and volumes by 1.7% on average. Its competing phases and elements may have used any of our builds. Put on one zero, their energies agreed within 0.13 meV per atom in nine of ten, but about one magnetic run in fifty ended in another state."}}, "run_times": {"relaxation_and_ground_state": ["The learned potential PET-MAD, first guess at the structure, which DFT may not use (6 atoms): 11 s on 4 vCPUs (AMD EPYC).", "r²SCAN+rVV10 single point, 5 runs (6 atoms): from 5 s (64 k-points, spin-polarised) to 12 s (512 k-points) on 4 vCPUs (AMD EPYC), summing to 43 s.", "r²SCAN+rVV10 relaxation (6 atoms, 243 k-points, 5 steps): 8 s on 4 vCPUs (AMD EPYC).", "r²SCAN+rVV10 single point with band energies, 2 runs (6 atoms, 243 k-points): 6 s (bands at 127 k-points) and 8 s (bands at 388 k-points) on 16 vCPUs (AMD EPYC).", "r²SCAN+rVV10 single point with band energies (6 atoms, 243 k-points, bands at 10 k-points): 9 s on 4 vCPUs (AMD EPYC).", "Together these used 8.5 vCPU-minutes."]}}